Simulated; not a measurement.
{"formula": "Mn2FeSbO6", "space_group": "P2_1/c", "property": "magnetic ordering temperature, exchange couplings and magnons", "method": {"name": "r²SCAN linear response, with a classical Monte Carlo", "program": "The DFT code and UppASD 6.0.2"}, "notes": ["These values belong to the calculated collinear order, which may well not be the real one, and another order would have others.", "The spins are turned slightly, with all the electrons free to relax, and the energy is mapped on E = −Σ J e·e over pairs of unit vectors, so a positive J favours parallel spins.", "The response leaves out the U with which the crystal was relaxed.", "The model leaves out anisotropy, which can hold a collinear order against a small gain.", "The Curie–Weiss temperature is much rougher than an ordering temperature, and can have the wrong sign where couplings compete.", "A coupling's neighbours are the number of such pairs that an atom of its first site has, on average.", "With the same couplings, quantum spins S would have mean-field and Curie–Weiss temperatures (S + 1)/S times as large as these classical ones.", "An element's sites are numbered as they come in the structure.", "The values leave out spin–orbit coupling.", "The remaining notes are on the crystal's structure and ground state.", "A real form can lie above another if it is made at high pressure or temperature. DFT can also misrank two forms, as r²SCAN puts rutile above anatase, and hcp Co above bcc.", "In our tests on oxides, the gap in r²SCAN with a U missed measured ones by 0.5 eV on average, and was about as often too wide as too narrow.", "r²SCAN+U can choose the wrong magnetic order, or give one to a crystal that really has none."], "caution": "Some of these results are doubtful; see the notes after them.", "structure": {"cell": {"a": 5.24, "b": 5.396, "c": 9.255, "beta": 124.11}, "sites": [["Mn", "4e", 0.2337, 0.0492, 0.7464], ["Fe", "2a", 0, 0, 0], ["Sb", "2d", 0.5, 0, 0.5], ["O", "4e", 0.1279, 0.19, 0.4397], ["O", "4e", 0.2478, 0.6946, 0.4322], ["O", "4e", 0.3766, 0.0581, 0.2552]], "relaxed_in": "r²SCAN+U (U = 1.7 eV on Mn and 2.5 eV on Fe)", "starting_structure": "a calculated one from the Materials Project"}, "values": {"neel_temperature_K": null, "mean_field_temperature_K": null, "curie_weiss_temperature_K": -356, "model_keeps_the_order": false, "magnon_bandwidth_meV": null, "mean_spins_with_what_they_induce_μB": {"Mn": 4.93, "Fe": 4.88}, "chief_couplings": [{"pair": "Mn–Fe", "distance_Å": 3.08, "neighbours": 1, "spins": "parallel", "J_meV": -2.2}, {"pair": "Mn–Fe", "distance_Å": 3.21, "neighbours": 1, "spins": "half opposed", "J_meV": -8.4}, {"pair": "Mn–Fe", "distance_Å": 3.34, "neighbours": 1, "spins": "half opposed", "J_meV": -6.9}, {"pair": "Mn–Fe", "distance_Å": 3.51, "neighbours": 1, "spins": "opposed", "J_meV": -18.8}, {"pair": "Mn–Mn", "distance_Å": 3.67, "neighbours": 2, "spins": "half opposed", "J_meV": -0.9}, {"pair": "Mn–Mn", "distance_Å": 3.82, "neighbours": 1, "spins": "opposed", "J_meV": -2.0}, {"pair": "Mn–Mn", "distance_Å": 3.86, "neighbours": 2, "spins": "half opposed", "J_meV": -4.9}, {"pair": "Mn–Mn", "distance_Å": 5.11, "neighbours": 2, "spins": "half opposed", "J_meV": -3.2}, {"pair": "Fe–Fe", "distance_Å": 5.4, "neighbours": 2, "spins": "opposed", "J_meV": -4.1}]}, "measured": ["The measured magnetic order is antiferromagnetic, in an incommensurate elliptical spiral, by neutron diffraction, at low temperature (Dos Santos García et al., Journal of Physics: Condensed Matter, 2013).", "The measured Néel temperature is about 60 K, from a peak in the magnetisation, on a polycrystal (Mathieu et al., arXiv:1210.4368, 2012).", "The measured Weiss temperature is about −180 K, fitted between 300 and 500 K, from the magnetic susceptibility, on a polycrystal (Mathieu et al., arXiv:1210.4368, 2012).", "A real order can be non-collinear, or repeat over a longer distance than any of the few arrangements that are calculated.", "A measured Weiss temperature is the intercept of a fit, and depends on the range that is fitted and on the crystal field as well as on the exchange.", "Measured: Curie-Weiss temperature -180 K (roughly, fitted between 300 and 500 K, from the magnetic susceptibility, on a polycrystal)."], "ground_state": {"method": "r²SCAN+U", "program": "dft", "energy_above_hull_meV_per_atom": 40, "magnetic_order": "antiferromagnetic"}, "notes_on_the_results": {"notes": ["In this calculation it is an insulator. The moments on O1 (0.11 μB), O2 (0.15 μB) and O3 (0.18 μB) count as induced, and not as spins. Induced moments are by Hirshfeld's partitioning.", "All of one atom's couplings add up to: Mn +23.1, Fe +47.8 meV. In such a sum each counts as positive where it favours this order. The model fades them out between 7 and 14 Å, and each sum is of the faded ones, though the chief couplings are given whole. Couplings that aren't listed change these sums markedly. Pairs that the crystal's symmetry relates have different couplings in this order, which no Heisenberg model on a rigid lattice would give. The couplings are therefore averaged, and then add up to: Mn +21.4, Fe +46.5 meV. In the model, parallel spins lie 61 meV per spin above this order, with the structure held.", "Cooled in UppASD, the model ends in a spiral or canted state, 6.4 meV per spin below this order. That gain is 30.2% of the cooled state's energy. In that state the Mn–Fe pairs at 3.21 Å that are parallel in this order have a mean cosine of −0.64, and the Mn–Fe pairs at 3.34 Å that are parallel in this order have a mean cosine of −0.64. That is for the averaged couplings. With those that were calculated, a small turn lowers this order's energy markedly, so a canted state or another order may lie lower.", "In a classical Monte Carlo (UppASD) the cooled state orders at 83 K, against 167 K in mean field. Since that state isn't the collinear order that was calculated, neither of its temperatures is given as a value. Couplings from small turns may not hold so far from the calculated order, so they suggest only that turning some spins would lower it.", "The response is on a k-mesh of 48 points, with a smearing of 0.05 eV.", "For Cr, Mn, Fe and Ni, r²SCAN's couplings are usually too strong (judging by Alaei et al., arXiv:2504.15764). Classical spins order too low, which partly hides that in the temperature.", "The remaining notes are on the crystal's structure and ground state.", "The crystal lies 40 meV per atom above another structure of this formula, one from the Materials Project in space group R3.", "In rougher runs, whose k-points may differ, another magnetic order has nearly the lowest one's energy, and a gap in r²SCAN+U that is about 0.3 eV narrower."]}, "run_times": {"this_property": ["r²SCAN single point (40 atoms, 36 k-points, spin-polarised, light settings): 24 s on 16 vCPUs (AMD EPYC).", "r²SCAN single point with exchange couplings (40 atoms, 48 k-points, spin-polarised): 4.8 min on 16 vCPUs (Intel Xeon).", "UppASD, classical Heisenberg Monte Carlo temperature scan with the model's ground state (12 spins and 1,868 couplings per cell, supercells of some thousands of spins): 2.1 min on 2 vCPUs (AMD EPYC).", "Together these used 87 vCPU-minutes."]}}